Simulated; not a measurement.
{"formula": "K2NpPuO6", "space_group": "Fm-3m", "property": "refractive index and optical absorption", "method": {"name": "r²SCAN by independent particles, moved to HSE06's gap, without excitons, local fields, phonons or spin–orbit coupling", "program": "dft", "known_error": "We have no test on magnets, and in our tests on 54 other crystals with direct gaps over 1.2 eV, it missed the refractive index measured below the gap by 3% on average."}, "notes": ["Spin–orbit coupling, which is left out, splits a partly filled f shell, and may change the gap and this spectrum markedly.", "The onsets share the error of HSE06's gap. We have no test on such magnets, and in our tests on four magnetic dioxides of actinides HSE06 missed the measured gap by 0.3 eV on average.", "The remaining notes are on the crystal's structure and ground state.", "A partly filled 5f shell has several states in r²SCAN, and a calculation can end in one that is up to 0.1 eV per atom above the lowest, with another gap and another ranking of the magnetic orders.", "The ground state's moments on neptunium and plutonium are the spins alone, without the orbital moments that spin–orbit coupling brings. The real moments on neptunium and plutonium, and their order, may be quite different, or they may vanish.", "r²SCAN puts the filled 5f levels of neptunium and plutonium too high and the empty ones too low, so the real gap may be much wider than r²SCAN's, as it was by 1.5 to 2 eV in our tests of three dioxides.", "With spin–orbit coupling a gap in r²SCAN is usually too narrow, so it needn't be nearer the real one than the gap without.", "r²SCAN can choose the wrong magnetic order, or give one to a crystal that really has none."], "caution": "Some of these results are doubtful; see the notes after them.", "structure": {"cell": {"a": 8.56}, "sites": [["K", "8c", 0.25, 0.25, 0.25], ["Np", "4a", 0, 0, 0], ["Pu", "4b", 0.5, 0.5, 0.5], ["O", "24e", 0.2414, 0, 0]], "relaxed_in": "r²SCAN", "starting_structure": "a calculated one from the Alexandria database"}, "values": {"refractive_index_at_long_wavelengths": 2.14, "electronic_permittivity": 4.58, "refractive_index_at_589_nm": 2.24, "abbe_number": 13, "onset_of_direct_absorption_at_1_per_μm_eV": 3.06, "onset_above_band_gap_eV": 0.28, "onset_of_direct_absorption_at_10_per_μm_eV": 3.55, "direct_absorption_at_589_nm_per_μm": 0, "efficiency_of_an_ideal_solar_cell_0.5_μm_thick_by_direct_absorption_percent": 3.6}, "ground_state": {"method": "r²SCAN", "program": "dft", "energy_above_hull_meV_per_atom": 48, "magnetic_order": "antiferromagnetic"}, "notes_on_the_results": {"notes": ["Every transition is moved up by 1.85 eV, which makes the least direct gap 3.01 eV, as in HSE06. The band gap in HSE06 is 2.77 eV, and without phonons nothing is absorbed between the two.", "The transition across r²SCAN's least direct gap is forbidden or nearly so: its Kane energy 2|p|²/m is under 0.01 eV. No transition at that point up to 3.0 eV higher has a mean Kane energy of 1 eV.", "Some polarisation reaches 1 per μm at 3.04 eV, and at 3.30 eV all of them do, a spread of 0.26 eV.", "Up to 10 eV, the mean ε₂, smoothed by 0.1 eV, has peaks of 3.1 at 3.9 eV, 3.8 at 5.3 eV and 6.2 at 7.5 eV.", "Sunlight (AM1.5G) offers 3.3 mA/cm² above the band gap of 2.77 eV, of which a film 500 nm thick on a mirror, with no reflection at its front, absorbs 1.6 by direct transitions. With only the radiative loss of a perfect absorber with that gap, a film's efficiency would be 3.6%. That is as uncertain as the absorption near the edge.", "The shift exceeds the gap that it corrects, so the strength of the absorption near the edge is uncertain. Where that absorption is strong, the index is uncertain too, even at long wavelengths. In a magnet one shift for all transitions is crude, and those within an ion's own shell, which colour many such crystals, are missing. Its magnetic order, with its orbitals, has less symmetry than the given structure, and so adds to any difference between polarisations. Domains, or warmth, would average that part out. With Np and Pu, spin–orbit coupling could lower the edge by anything from almost nothing to about 1.2 eV, and no value from this spectrum is corrected for that. If p, d or f levels of Np and Pu form a band edge, spin–orbit coupling mixes them, which can brighten a weak or forbidden transition, though not one that parity forbids, and can shrink the spread between polarisations. r²SCAN misplaces the f levels of Np and Pu, so the transitions from or to them are unreliable.", "The order of its spins splits polarisations that the given structure makes alike, so the spread of the onsets is unsure, and the birefringence may owe something to that order.", "The remaining notes are on the crystal's structure and ground state.", "Its orbitals stay ordered only under a strain of 1.5%, more than they cause, so that was kept, and its energy is a little above its minimum.", "A distortion to a lower symmetry strains the crystal by up to 0.6% and shifts atoms by up to 0.02 Å, which is averaged out in the structure that is given."]}, "run_times": {"this_property": ["HSE06 single point with band energies, 2 runs (20 atoms, 24 k-points, bands at 5 k-points, spin-polarised): 4.0 to 5.6 min each on 16 vCPUs.", "PBEsol+U single point, 2 runs (20 atoms, 8 k-points, spin-polarised): 27 to 36 s each on 4 vCPUs (Intel Xeon).", "PBEsol+U search for the lowest filling of the orbitals (20 atoms, 8 k-points, spin-polarised, light settings): 3.5 min on 4 vCPUs (Intel Xeon).", "r²SCAN single point with independent-particle optics, 2 runs (20 atoms, 108 k-points, spin-polarised): 92 s (1 k-point for the optics, 75 empty bands) and 31 min (113 empty bands, k·p interpolation between the k-points) on 16 vCPUs (Intel Xeon).", "Together these used 12 vCPU-hours."]}}